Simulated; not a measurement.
{"formula": "LaAg2PuO2Se2", "space_group": "P4mm", "property": "Bader charges", "method": {"name": "r²SCAN, with Bader's analysis of the density", "program": "our DFT code", "known_error": "In our tests on over 100 crystals, our DFT code's and VASP's mean charges of an element differed by 0.01 e in the median, and by about 0.3 e at most, in perchlorates, where our DFT code's match a calculation with all the electrons."}, "notes": ["Sites are numbered by element in the order of the structure's list, and are given only where an element's atoms differ by 0.05 e or more.", "A Bader charge is not an oxidation state: in a salt it's usually smaller, and in an alloy it also counts how the atoms share the space.", "Our own script averages the atoms' charges, and gives any maximum of the density on a bond between two like atoms of a non-metal or metalloid to those atoms.", "The values leave out spin–orbit coupling.", "The remaining notes are on the crystal's structure and ground state.", "A partly filled 5f shell has several states in r²SCAN, and a calculation can end in one that is up to 0.1 eV per atom above the lowest, with another gap and another ranking of the magnetic orders.", "r²SCAN puts the filled 5f levels of plutonium too high and the empty ones too low, so the real gap may be much wider than r²SCAN's.", "The ground state's two gaps alone don't show whether spin–orbit coupling has inverted the bands.", "With spin–orbit coupling a gap in r²SCAN is usually too narrow, unless the bands are inverted, so it needn't be nearer the real one than the gap without.", "r²SCAN can choose the wrong magnetic order, or give one to a crystal that really has none."], "caution": "The crystal's structure or ground state is in some doubt; see the notes after the results.", "structure": {"cell": {"a": 4.079, "c": 9.404}, "sites": [["Ag", "2c", 0.5, 0, 0], ["La", "1a", 0, 0, 0.3756], ["Pu", "1b", 0.5, 0.5, 0.6318], ["O", "2c", 0.5, 0, 0.509], ["Se", "1a", 0, 0, 0.8021], ["Se", "1b", 0.5, 0.5, 0.2028]], "relaxed_in": "r²SCAN", "starting_structure": "a calculated one from the Open Quantum Materials Database"}, "values": {"mean_charges_e": {"Ag": 0.25, "La": 2.05, "Pu": 2.03, "O": -1.33, "Se": -0.95}, "charges_of_unlike_sites_e": {"Se1": -0.92, "Se2": -0.98}, "mean_basin_volumes_Å3": {"Ag": 18.9, "La": 19.5, "Pu": 19.5, "O": 12.7, "Se": 27.2}}, "ground_state": {"method": "r²SCAN", "program": "our DFT code", "energy_above_hull_meV_per_atom": 24, "magnetic_order": "antiferromagnetic"}, "notes_on_the_results": {"notes": ["The remaining notes are on the crystal's structure and ground state.", "The ground state's moments on plutonium are the spins alone, without the orbital moments that spin–orbit coupling brings. The real moments on plutonium, and their order, may be quite different, or they may vanish."]}, "run_times": {"this_property": ["Our DFT code, r²SCAN single point with Bader charges (16 atoms, 120 k-points, spin-polarised): 11 min on 16 vCPUs (Intel Xeon)."]}}